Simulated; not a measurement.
{"formula": "La3Zn3Ga8", "space_group": "C2/m", "property": "orbital make-up of the electronic states", "method": {"name": "r²SCAN, with Löwdin's projections of the states", "program": "our DFT code", "known_error": "In our tests on 61 crystals, our DFT code and VASP agreed within 0.05 eV on a centre and 1 point on a share nine times in ten, but another choice of orbitals often changes a share by 10 to 60% of itself, and typically moves a centre by 0.1 eV, or by 0.3 for an early metal's d and 0.7 for a metal's p."}, "notes": ["Our DFT code projects the states on free atoms' orbitals, made orthogonal by Löwdin's method, and our own script averages over energy, so counts and shares are approximate.", "A shell's centre is the mean energy of the middle 80% of its filled states, over all its element's atoms, and its marks are the means around their 10% and 90% points. Its count includes its share of the bonds, so a formally empty shell has one too.", "In our tests against measurement (in arXiv:1505.05245 and arXiv:2007.11150), r²SCAN put the d states of Zn and Cd 1.6 to 3.2 eV too high.", "Energies are from the Fermi level, and states are counted down to −12 eV, or −17 for La 5d, Zn 3d, Ga 4s and Ga 4p. A shell may have gaps between its marks, so its centre is a mean and needn't be a level. Weight in a distant band can pull a mark far out, and the centre too.", "Densities of states are of both spins, and are converged to about 5%, except beside narrow peaks and in dips. Those at the Fermi level are averaged over about 0.1 eV, so beside a steep edge they take in its tail.", "The rest of the states lies in shells that aren't named, such as most elements' outer s, or in no orbital, as between the atoms. Most metals' empty p shells aren't projected on, so their neighbours' counts and shares take in part of that weight.", "The d shell of La is wide enough to take in part of the neighbours' states, so its weight in the filled states and at the Fermi level can be too high.", "The f shell of La is empty in the free atom, so its count is mixed in from other states, and its weight in the filled states and at the Fermi level depends much on the projection."], "values": {"filled_shells": {"La 5d": {"electrons_per_atom": 2.4, "centre_eV": -2.45, "lower_mark_eV": -7.0, "upper_mark_eV": -0.4}, "La 4f": {"electrons_per_atom": 0.2, "centre_eV": -1.65, "lower_mark_eV": -5.0, "upper_mark_eV": -0.2}, "Zn 3d": {"electrons_per_atom": 9.9, "centre_eV": -7.52, "lower_mark_eV": -7.9, "upper_mark_eV": -7.1}, "Ga 4s": {"electrons_per_atom": 1.1, "centre_eV": -6.26, "lower_mark_eV": -9.2, "upper_mark_eV": -2.2}, "Ga 4p": {"electrons_per_atom": 2.2, "centre_eV": -3.02, "lower_mark_eV": -7.6, "upper_mark_eV": -0.7}}, "states_at_the_fermi_level_per_eV_per_atom": 0.34, "mean_states_per_eV_per_atom_in_ranges_from_the_fermi_level": {"−1.5 to 0 eV": 0.47, "−0.3 to 0 eV": 0.37, "0 to 0.3 eV": 0.29, "0 to 1.5 eV": 0.4}, "shares_at_the_fermi_level_percent": {"La 5d": 38, "Ga 4p": 38, "Ga 4s": 9, "La 4f": 5, "Zn 3d": 1, "the rest": 9}, "states_at_the_fermi_level_per_eV_per_atom_of_its_element": {"La 5d": 0.61, "La 4f": 0.085, "Zn 3d": 0.012, "Ga 4s": 0.053, "Ga 4p": 0.23}}, "structure": {"cell": {"a": 16.342, "b": 4.393, "c": 9.818, "beta": 126.81}, "sites": [["La", "2a", 0, 0, 0], ["La", "4i", 0.3165, 0, 0.3183], ["Zn", "2c", 0, 0, 0.5], ["Zn", "4i", 0.3372, 0, 0.7028], ["Ga", "4i", 0.1464, 0, 0.4176], ["Ga", "4i", 0.1494, 0, 0.8761], ["Ga", "4i", 0.3425, 0, 0.9671], ["Ga", "4i", 0.5014, 0, 0.2879]], "relaxed_in": "r²SCAN", "starting_structure": "a calculated one from the Alexandria database"}, "ground_state": {"method": "r²SCAN", "program": "our DFT code", "energy_above_hull_meV_per_atom": 84, "magnetic_order": "none"}, "notes_on_the_results": {"notes": ["Within 1.5 eV of the Fermi level the density of states, per eV and atom and averaged over about 0.1 eV, is highest (0.77) at the upper end of that range. Within 1.5 eV of the Fermi level it is lowest (0.29) at +0.20 eV."]}, "run_times": {"this_property": ["Our DFT code, r²SCAN single point with density of states (14 atoms, 9×9×9 k-mesh, 16×16×16 k-mesh for the density of states): 15 min on 16 vCPUs (Intel Xeon)."]}}